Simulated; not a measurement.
{"formula": "BaTiO3", "space_group": "Amm2", "property": "core-level binding energy in X-ray photoemission", "of": {"line": "Ba 3d5/2"}, "method": {"name": "HSE06 without the valence electrons' spin–orbit coupling, with a core electron taken out of one atom in a supercell of 80 atoms, and the valence electrons relaxed (ΔSCF)", "program": "dft", "known_error": "In our tests without moments, this calculation in HSE06 put 15 measured lines of elements past Ti too low by 0.4 to 2.8 eV, and in our runs it put the 3d lines of Ba and Cs about 5 eV below estimates that add r²SCAN's shift to the metal's measured line, so only differences between one element's crystals should be set against measurements."}, "notes": ["The hole leaves the supercell charged. The DFT code adds 0.39 eV for its periodic images, with the electrons' permittivity of 4.9 to 5.6 that it gives in r²SCAN.", "Counted from the valence band's top, an energy tells as much of that top as of the atom's charge, and a spectrum that is counted from the Fermi level would lie higher.", "The energies are the calculation's own, with no measured line to set their scale. In the supercell, the DFT code's search for a lower state of the electrons was off. Satellites, vibrations and surfaces are left out.", "The remaining notes are on the crystal's structure and ground state.", "The gap in r²SCAN is typically 20 to 30% too narrow, by our tests."], "values": {"binding_energy_from_the_valence_band_top_eV": 772.47, "counted_from": "the valence band's top"}, "structure": {"cell": {"a": 3.963, "b": 5.716, "c": 5.749}, "sites": [["Ba", "2a", 0, 0, 0], ["Ti", "2b", 0.5, 0, 0.4844], ["O", "2a", 0, 0, 0.5181], ["O", "4e", 0.5, 0.243, 0.2713]], "relaxed_in": "r²SCAN", "starting_structure": "a measured one from the Crystallography Open Database"}, "ground_state": {"method": "r²SCAN", "program": "dft", "energy_above_hull_meV_per_atom": 0, "magnetic_order": "none"}, "notes_on_the_results": {"notes": ["The same calculation in plain r²SCAN gives 776.12 eV. Part of that difference is the core's own, and alike in all of the element's crystals."]}, "run_times": {"this_property": ["HSE06 single point (5 atoms, 64 k-points): 7 s on 16 vCPUs (AMD EPYC).", "r²SCAN DFPT permittivity and Born charges with their ground state (5 atoms, 250 k-points, further k-points of its own for the field's response): 21 s on 4 vCPUs (AMD EPYC).", "pydefect, image-charge correction: 1 s on 4 vCPUs (AMD EPYC).", "HSE06 ΔSCF core-level binding energy from a ground state and a spin-polarised core-hole run (80 atoms, 4 k-points): 15 min on 32 vCPUs (AMD EPYC).", "r²SCAN single point (5 atoms, 64 k-points): 4 s on 4 vCPUs (AMD EPYC).", "r²SCAN ΔSCF core-level binding energy from a ground state and a spin-polarised core-hole run (80 atoms, 4 k-points): 78 s on 16 vCPUs (AMD EPYC).", "Together these used 8.2 vCPU-hours."]}}